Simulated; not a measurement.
{"formula": "MgHgS2", "space_group": "I-42d", "property": "spin–orbit splittings at the band edges", "method": {"name": "r²SCAN with spin–orbit coupling", "program": "dft", "known_error": "In our tests on 11 semiconductors with no atom heavier than tellurium, r²SCAN's split-off energies were typically 5% under the measured ones (in Carrier and Wei, arXiv:cond-mat/0403409), while its gaps are usually too narrow, and its spin splittings have had only one test against measurement (Sakano et al., arXiv:1205.3005)."}, "notes": ["The bands, and so the gap, were made self-consistent with spin–orbit coupling, with no atom moved.", "The remaining notes are on the crystal's structure and ground state.", "The gap in r²SCAN is typically 20 to 30% too narrow, by our tests."], "structure": {"cell": {"a": 5.772, "c": 11.639}, "sites": [["Mg", "4a", 0, 0, 0], ["Hg", "4b", 0, 0, 0.5], ["S", "8d", 0.2316, 0.25, 0.125]], "relaxed_in": "r²SCAN", "starting_structure": "a calculated one from the Alexandria database"}, "values": {"r²SCAN_gap_without_the_coupling_eV": 1.7, "r²SCAN_gap_with_the_coupling_eV": 1.68, "valence_top_at": "Γ", "conduction_bottom_at": "Γ", "valence_spin_splitting_meV": 3, "valence_spin_splitting_coefficient_α_eV_Å": 0.09, "conduction_spin_splitting_meV": 0, "conduction_spin_splitting_coefficient_α_eV_Å": "under 0.05"}, "ground_state": {"method": "r²SCAN", "program": "dft", "energy_above_hull_meV_per_atom": 36, "magnetic_order": "none"}, "notes_on_the_results": {"notes": ["Without the coupling, the valence edge at Γ has three levels within 63 meV. With it, the second pair of levels there lies 68 meV lower than the first, and the third 71 meV lower. The closest fit to one threefold level has a split-off energy of 5.1 meV. That doesn't count as a value, since the fit misses one of the levels by 4.4 meV.", "Without the coupling, the conduction edge isn't a threefold level that lies clear of the other bands, so it gets no split-off energy.", "Spins at the valence edge: the band's two branches lie 2.7 meV apart. The edge lies 0.016 Å⁻¹ from Γ, where time reversal makes them meet, and under 1 meV higher than the band there. Near Γ they part by 2αk, with a linear coefficient α of 0.09 eV Å across [0 0 1] and next to nothing along it. The spins turn the opposite way to k as k goes round the point, in Dresselhaus's pattern. Their component along any one axis makes up at most 50% of their squared length, with each direction of k weighted by its splitting squared. Rashba's pattern makes up 0% of the spins' squared length, with the same weights.", "Spins at the conduction edge: the band's two branches lie within 1 meV of each other. Near Γ they have no splitting that is linear in k, or one with a coefficient under 0.05 eV Å. The fit gives about 0.026, which is too small to be resolved here."]}, "run_times": {"this_property": ["r²SCAN+SOC single point with band energies (8 atoms, 75 k-points, with a search for the band edges over many further k-points): 15 s on 16 vCPUs (AMD EPYC)."]}}